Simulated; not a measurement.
{"formula": "BaSr3Ge2", "space_group": "Pmc2_1", "property": "band gap", "method": {"name": "HSE06, without phonons or spin–orbit coupling, but for the values that name the coupling", "program": "dft"}, "values": {"band_gap_eV": 0.52, "gap_type": "direct", "valence_top_at": "Γ", "conduction_bottom_at": "Γ", "least_direct_gap_eV": 0.52, "band_gap_with_spin_orbit_eV": 0.52}, "structure": {"cell": {"a": 5.222, "b": 9.624, "c": 8.385}, "sites": [["Ba", "2a", 0, 0.0761, 0], ["Sr", "2a", 0, 0.3323, 0.3713], ["Sr", "2b", 0.5, 0.1735, 0.6664], ["Sr", "2b", 0.5, 0.4254, 0.0425], ["Ge", "2a", 0, 0.3538, 0.7572], ["Ge", "2b", 0.5, 0.1524, 0.2775]], "relaxed_in": "r²SCAN", "starting_structure": "a calculated one from the Alexandria database"}, "ground_state": {"method": "r²SCAN", "program": "dft", "energy_above_hull_meV_per_atom": 4, "band_gap_eV": 0.37, "magnetic_order": "none"}, "notes_on_the_results": {"notes": ["Spin–orbit coupling doesn't change the gap in r²SCAN on this structure, and so is taken not to change HSE06's."], "on_the_method": {"known_error": "In our tests on 27 semiconductors to which it gave under 1 eV, HSE06 missed the measured gap by 0.2 eV on average."}}, "run_times": {"this_property": ["HSE06 single point with band energies (12 atoms, 54 k-points, bands at 3 k-points): 2.4 min on 32 vCPUs (AMD EPYC).", "r²SCAN+SOC single point with band energies (12 atoms, 54 k-points, with a search for the band edges): 8.5 min on 16 vCPUs (AMD EPYC).", "Together these used 3.5 vCPU-hours.", "Of these, the runs added for a study of the band edges with spin–orbit coupling used 2.3 vCPU-hours."]}}